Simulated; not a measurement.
{"material": "Ir(001) on Nb₂C(01−11) (anti-CdI₂ structure)", "family": "metal films on ceramics with which they would react", "design": {"metal": "Ir(001)", "substrate": "Nb2C(01-11)"}, "interface": "Ir(001) on Nb₂C(01−11) (anti-CdI₂ structure)", "metal_structure": "fcc", "model": "A clean film on a clean face, at 0 K. It is strained to a common cell with at least six of its atoms to a layer, and never to a smaller one or a multiple of that, even where the two lattices match, so it usually meets the face at many different sites. The work of adhesion is the work to part them, or twice the metal's surface energy if that is less. The contact angle follows from it by the Young–Dupré equation.", "method": "r²SCAN+rVV10 with PAW at 450 eV, in the DFT code. The learned potential PET-MAD searched for the face's reconstruction and the film's placing, and DFT relaxed the lowest that it found, with the ceramic's lower half held and the film's outer layers rigid. There is no dipole correction. Each material's crystal and surface energy, and an insulator's band edges, were calculated once beforehand, and aren't among this design's timed runs.", "check_against_measurements": {"summary": "This method failed its check. On 45 pairs that would react, changes in the work of adhesion were 1.3 J/m² from those of liquid drops, mostly read at second hand, where 0.45 was allowed and predicting none gives 0.94. Under half of the large changes had the right sign. The drops' works were divided by 0.78, for temperature. A real drop lies on the products of its reaction, while this film lies on the unreacted crystal. The angle was not scored, and the height and any barrier are unchecked.", "properties": {}}, "work_of_adhesion_J_per_m2": 5.23, "work_to_part_J_per_m2": 5.23, "work_to_part_before_sides_relax_J_per_m2": 6.01, "work_to_part_by_PET_MAD_J_per_m2": 4.37, "contact_angle_degrees": 62, "metal_surface_energy_J_per_m2": 3.55, "ceramic_surface_energy_mean_of_both_faces_J_per_m2": 2.74, "first_layer_above_highest_ceramic_atom_angstrom": 2.04, "first_layer_to_nearest_ceramic_atom": {"Ir–Nb": {"least_angstrom": 2.44, "mean_angstrom": 2.63}, "Ir–C": {"least_angstrom": 2.1, "mean_angstrom": 2.93}}, "in_the_top_angstrom_of_a_cell_of_the_bare_face": "1 C and 2 Nb", "area_angstrom2": 88.5, "film_principal_strains": [0.0407, -0.0358], "angle_as_laid_between_film_shortest_in_plane_bond_and_face_shortest_repeat_degrees": 42.2, "k_mesh": [4, 2, 1], "crystals": ["Nb₂C is indexed in P-3m1, with a = 3.127 Å, c = 4.972 Å, as DFT relaxed it. It started from the Materials Project's entry mp-2318, which PET-MAD relaxed first."], "structure_relaxed_by_PET_MAD": {"cell_angstrom": [[1.563, 5.661, 0.0], [-14.071, 5.661, 0.0], [0.0, 0.0, 26.293]], "elements": ["Nb", "Nb", "Nb", "Nb", "Nb", "C", "C", "C", "C", "C", "Nb", "Nb", "Nb", "Nb", "Nb", "Nb", "Nb", "Nb", "Nb", "Nb", "C", "C", "C", "C", "C", "Nb", "Nb", "Nb", "Nb", "Nb", "Nb", "Nb", "Nb", "Nb", "Nb", "C", "C", "C", "C", "C", "Nb", "Nb", "Nb", "Nb", "Nb", "Nb", "Nb", "Nb", "Nb", "Nb", "C", "C", "C", "C", "C", "Nb", "Nb", "Nb", "Nb", "Nb", "Ir", "Ir", "Ir", "Ir", "Ir", "Ir", "Ir", "Ir", "Ir", "Ir", "Ir", "Ir", "Ir", "Ir", "Ir", "Ir", "Ir", "Ir", "Ir", "Ir", "Ir", "Ir", "Ir", "Ir", "Ir", "Ir", "Ir", "Ir", "Ir", "Ir", "Ir", "Ir", "Ir", "Ir", "Ir", "Ir", "Ir", "Ir", "Ir", "Ir", "Ir", "Ir", "Ir", "Ir", "Ir", "Ir", "Ir", "Ir"], "positions_angstrom": [[-9.381, 6.728, 5.521], [-6.254, 6.728, 5.521], [-3.127, 6.728, 5.521], [-12.508, 6.728, 5.521], [-1.564, 1.067, 5.521], [-10.945, 8.199, 5.5], [-7.818, 8.199, 5.5], [-6.254, 2.538, 5.5], [-0.0, 2.538, 5.5], [-3.127, 2.538, 5.5], [-9.38, 9.68, 5.826], [-7.817, 4.019, 5.826], [-4.69, 4.019, 5.826], [-12.507, 9.68, 5.826], [-1.563, 4.019, 5.826], [-10.944, 8.012, 7.8], [-7.817, 8.012, 7.8], [-4.69, 8.012, 7.8], [0.0, 2.35, 7.8], [-3.126, 2.35, 7.8], [-9.381, 9.547, 7.972], [-7.817, 3.886, 7.972], [-4.69, 3.886, 7.972], [-12.508, 9.547, 7.972], [-1.563, 3.886, 7.972], [-12.508, 5.413, 8.168], [-9.381, 5.413, 8.168], [-6.254, 5.413, 8.168], [0.0, 5.413, 8.168], [-3.127, 5.413, 8.168], [-9.379, 9.34, 10.162], [-7.816, 3.656, 10.177], [-4.697, 3.665, 10.16], [-12.503, 9.351, 10.174], [-1.562, 3.684, 10.163], [-12.497, 5.202, 10.375], [-9.373, 5.18, 10.374], [-6.257, 5.166, 10.378], [-0.002, 5.206, 10.37], [-3.137, 5.192, 10.355], [-10.924, 6.698, 10.516], [-7.808, 6.692, 10.484], [-4.71, 6.7, 10.49], [0.009, 1.044, 10.51], [-1.576, 6.704, 10.525], [-12.472, 5.066, 12.616], [-9.324, 4.975, 12.636], [-6.256, 4.969, 12.697], [-0.018, 5.07, 12.61], [-3.19, 4.988, 12.585], [-10.926, 6.526, 12.764], [-7.83, 6.487, 12.611], [-4.695, 6.492, 12.622], [0.025, 0.892, 12.73], [-1.572, 6.522, 12.761], [-9.398, 7.985, 12.84], [-6.282, 7.907, 12.989], [-4.69, 2.308, 12.902], [-12.511, 8.079, 12.87], [-1.495, 2.386, 12.858], [-2.184, 5.982, 14.845], [-4.161, 4.158, 14.943], [-6.058, 2.34, 15.104], [-6.246, 6.052, 15.161], [-8.06, 4.172, 14.902], [-8.286, 7.92, 15.14], [-10.288, 6.11, 14.881], [-10.364, 9.657, 14.904], [-12.232, 7.902, 15.294], [-14.096, 6.053, 14.812], [-14.269, 9.686, 14.978], [-2.119, 2.289, 15.24], [-1.927, 0.334, 16.95], [-2.267, 4.224, 16.931], [-4.047, 2.26, 16.979], [-4.296, 6.067, 16.926], [-6.105, 4.138, 16.984], [-6.396, 7.965, 17.024], [-8.201, 6.04, 16.961], [-10.041, 4.179, 16.909], [-10.254, 7.887, 17.004], [-12.088, 5.98, 16.974], [-12.398, 9.86, 16.939], [-14.198, 7.878, 16.984], [-2.339, 6.035, 18.876], [-4.163, 4.148, 18.876], [-5.987, 2.261, 18.876], [-6.248, 6.035, 18.876], [-8.072, 4.148, 18.876], [-8.332, 7.922, 18.876], [-10.156, 6.035, 18.876], [-10.417, 9.809, 18.876], [-12.241, 7.922, 18.876], [-14.065, 6.035, 18.876], [-14.325, 9.809, 18.876], [-2.078, 2.261, 18.876], [-1.948, 0.374, 20.793], [-2.209, 4.148, 20.793], [-4.033, 2.261, 20.793], [-4.293, 6.035, 20.793], [-6.117, 4.148, 20.793], [-6.378, 7.922, 20.793], [-8.202, 6.035, 20.793], [-10.026, 4.148, 20.793], [-10.286, 7.922, 20.793], [-12.111, 6.035, 20.793], [-12.371, 9.809, 20.793], [-14.195, 7.922, 20.793]]}, "structure_relaxed_by_DFT": {"cell_angstrom": [[1.563, 5.661, 0.0], [-14.071, 5.661, 0.0], [0.0, 0.0, 26.293]], "elements": ["Nb", "Nb", "Nb", "Nb", "Nb", "C", "C", "C", "C", "C", "Nb", "Nb", "Nb", "Nb", "Nb", "Nb", "Nb", "Nb", "Nb", "Nb", "C", "C", "C", "C", "C", "Nb", "Nb", "Nb", "Nb", "Nb", "Nb", "Nb", "Nb", "Nb", "Nb", "C", "C", "C", "C", "C", "Nb", "Nb", "Nb", "Nb", "Nb", "Nb", "Nb", "Nb", "Nb", "Nb", "C", "C", "C", "C", "C", "Nb", "Nb", "Nb", "Nb", "Nb", "Ir", "Ir", "Ir", "Ir", "Ir", "Ir", "Ir", "Ir", "Ir", "Ir", "Ir", "Ir", "Ir", "Ir", "Ir", "Ir", "Ir", "Ir", "Ir", "Ir", "Ir", "Ir", "Ir", "Ir", "Ir", "Ir", "Ir", "Ir", "Ir", "Ir", "Ir", "Ir", "Ir", "Ir", "Ir", "Ir", "Ir", "Ir", "Ir", "Ir", "Ir", "Ir", "Ir", "Ir", "Ir", "Ir", "Ir", "Ir"], "positions_angstrom": [[-9.381, 6.728, 5.521], [-6.254, 6.728, 5.521], [-3.127, 6.728, 5.521], [-12.508, 6.728, 5.521], [-1.564, 1.067, 5.521], [-10.945, 8.199, 5.5], [-7.818, 8.199, 5.5], [-6.254, 2.538, 5.5], [-0.0, 2.538, 5.5], [-3.127, 2.538, 5.5], [-9.38, 9.68, 5.826], [-7.817, 4.019, 5.826], [-4.69, 4.019, 5.826], [-12.507, 9.68, 5.826], [-1.563, 4.019, 5.826], [-10.944, 8.012, 7.8], [-7.817, 8.012, 7.8], [-4.69, 8.012, 7.8], [0.0, 2.35, 7.8], [-3.126, 2.35, 7.8], [-9.381, 9.547, 7.972], [-7.817, 3.886, 7.972], [-4.69, 3.886, 7.972], [-12.508, 9.547, 7.972], [-1.563, 3.886, 7.972], [-12.508, 5.413, 8.168], [-9.381, 5.413, 8.168], [-6.254, 5.413, 8.168], [0.0, 5.413, 8.168], [-3.127, 5.413, 8.168], [-9.373, 9.351, 10.16], [-7.815, 3.668, 10.185], [-4.699, 3.675, 10.172], [-12.499, 9.356, 10.176], [-1.564, 3.694, 10.164], [-12.495, 5.217, 10.356], [-9.378, 5.201, 10.356], [-6.258, 5.192, 10.373], [-0.003, 5.218, 10.354], [-3.138, 5.212, 10.342], [-10.931, 6.726, 10.522], [-7.807, 6.729, 10.481], [-4.716, 6.74, 10.498], [0.006, 1.061, 10.51], [-1.579, 6.73, 10.535], [-12.48, 5.102, 12.589], [-9.323, 5.023, 12.607], [-6.265, 5.029, 12.675], [-0.007, 5.092, 12.591], [-3.205, 5.034, 12.56], [-10.923, 6.557, 12.771], [-7.839, 6.551, 12.582], [-4.694, 6.569, 12.616], [0.009, 0.919, 12.71], [-1.576, 6.537, 12.766], [-9.413, 8.025, 12.834], [-6.296, 7.985, 12.957], [-4.664, 2.34, 12.91], [-12.533, 8.094, 12.882], [-1.494, 2.411, 12.847], [-2.172, 6.031, 14.799], [-4.184, 4.258, 14.943], [-6.081, 2.434, 15.068], [-6.256, 6.134, 15.152], [-8.059, 4.251, 14.899], [-8.287, 7.996, 15.126], [-10.305, 6.172, 14.823], [-10.366, 9.707, 14.885], [-12.243, 7.993, 15.306], [-14.057, 6.096, 14.758], [-14.266, 9.77, 14.978], [-2.146, 2.384, 15.211], [-1.943, 0.42, 16.909], [-2.275, 4.298, 16.89], [-4.063, 2.343, 16.951], [-4.306, 6.144, 16.898], [-6.115, 4.21, 16.951], [-6.396, 8.034, 16.987], [-8.203, 6.11, 16.928], [-10.055, 4.245, 16.885], [-10.246, 7.939, 16.962], [-12.093, 6.051, 16.936], [-12.424, 9.95, 16.915], [-14.225, 7.965, 16.961], [-2.35, 6.107, 18.845], [-4.174, 4.22, 18.845], [-5.998, 2.333, 18.845], [-6.259, 6.107, 18.845], [-8.083, 4.22, 18.845], [-8.343, 7.994, 18.845], [-10.168, 6.107, 18.845], [-10.428, 9.881, 18.845], [-12.252, 7.994, 18.845], [-14.076, 6.107, 18.845], [-14.337, 9.881, 18.845], [-2.09, 2.333, 18.845], [-1.959, 0.446, 20.762], [-2.22, 4.22, 20.762], [-4.044, 2.333, 20.762], [-4.304, 6.107, 20.762], [-6.129, 4.22, 20.762], [-6.389, 7.994, 20.762], [-8.213, 6.107, 20.762], [-10.037, 4.22, 20.762], [-10.298, 7.994, 20.762], [-12.122, 6.107, 20.762], [-12.382, 9.881, 20.762], [-14.206, 7.994, 20.762]]}, "notes_on_the_results": {"warnings": ["By PET-MAD's energies of known phases, these two would react, by 0.40 eV an atom. This is their contact before any new phase has grown."]}, "run_times": ["search of a film's placings with PET-MAD (108 atoms): 66 s on 16 vCPUs (Intel Xeon).", "r²SCAN+rVV10 relaxation of a slab, 5 runs (48 to 108 atoms): 24 to 320 s each on 16 vCPUs (AMD EPYC)."]}